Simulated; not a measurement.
{"formula": "ZrTa2Ru", "space_group": "Immm", "property": "electric field gradients and quadrupole couplings", "method": {"name": "r²SCAN", "program": "dft", "known_error": "In our tests on 74 crystals, 83 quadrupole couplings of various elements lay typically 10% from the measured ones, and within 25% four times in five, though small ones can be far off."}, "notes": ["The gradients are for atoms at rest. Vzz is the tensor's principal value of largest size. A coupling is the size of eQVzz/h, for the isotope's tabulated quadrupole moment Q (Stone, IAEA, INDC(NDS)-0833, 2021).", "Spin–orbit coupling is left out, which can move the gradients at and beside Ta. In our tests it moved some heavy elements' by next to nothing, and Bi's in Bi₂Se₃ by over half."], "caution": "Some of these results are doubtful; see the notes after them.", "values": {"sites": {"Zr": {"Vzz_1e21_V_per_m2": 5.38, "asymmetry": 0.16, "isotope": "91Zr", "quadrupole_coupling_size_MHz": 22.9, "highest_NQR_line_MHz": 6.83}, "Ta": {"Vzz_1e21_V_per_m2": -9.93, "asymmetry": 0.68, "isotope": "181Ta", "quadrupole_coupling_size_MHz": 761, "highest_NQR_line_MHz": 155}, "Ru": {"Vzz_1e21_V_per_m2": -5.46, "asymmetry": 0.47, "Vzz_axis": "along c", "isotope": "101Ru", "quadrupole_coupling_size_MHz": 60.7, "highest_NQR_line_MHz": 17.5}}}, "structure": {"cell": {"a": 3.244, "b": 4.536, "c": 9.638}, "sites": [["Zr", "2a", 0, 0, 0], ["Ta", "4j", 0.5, 0, 0.2622], ["Ru", "2c", 0.5, 0.5, 0]], "relaxed_in": "r²SCAN", "starting_structure": "a calculated one from the Alexandria database"}, "ground_state": {"method": "r²SCAN", "program": "dft", "energy_above_hull_meV_per_atom": 68, "magnetic_order": "none"}, "notes_on_the_results": {"notes": ["By Löwdin's projections, Ru's d orbitals hold 7.35 electrons, and dxy + dx²−y² − (dxz + dyz)/2 − dz² is +0.05, with z along the axis of Vzz. These counts move charge from anions to cations, so they compare only between sites with like neighbours, and to about 0.03 electron. A positive imbalance makes Vzz more positive, but uneven p orbitals, which aren't counted, often outweigh it.", "At Zr and Ta, a coarser mesh of k-points may change the gradient by up to a quarter, or by 0.04 × 10²¹ V/m² where it is small."]}, "run_times": {"this_property": ["r²SCAN single point with electric field gradients, 2 runs (4 atoms): 13 s (6,000 k-points) and 24 s (14,580 k-points) on 16 vCPUs (AMD EPYC).", "r²SCAN single point (4 atoms, 3,000 k-points): 25 s on 4 vCPUs (AMD EPYC).", "Together these used 12 vCPU-minutes."]}}